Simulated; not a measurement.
{"material": "amorphous SiO₂/largely crystalline HfO₂ with an oxide layer of 75% Sc and 25% V", "family": "dipole layers between amorphous silica and largely crystalline hafnia", "design": {"dopant": "V", "codopant": "Sc", "share": 75}, "added_cations_1e14_per_cm2": {"Sc": 5.44, "V": 1.81}, "method": "Learned potentials made this structure. NEP89 quenched the two films, and PET-MAD relaxed them, and then, with every mass set to 25 u, melted the middle of the stack at 5000 K, held it at 3200 K for 4.5 ps, cooled it to 1400 K in 9 ps and then to 100 K, and relaxed it. r²SCAN at 500 eV (PAW, Γ point, dipole correction) then relaxed it for up to 12 steps, towards 0.12 eV/Å. Atoms tagged 0 stayed where the potentials put them, and those tagged 2 moved as one body. The undoped stacks' and crystalline oxides' values were calculated beforehand in the DFT code, with the same PAW files. A threshold shift is the vacuum step of a blank, which is the same stack with a layer of HfO₂, less this stack's.", "check_against_measurements": "This method missed its check: for six elements, differences between mean shifts were 0.32 V off, where 0.25 was allowed and predicting no change gives 0.44. That supports a large change's direction, and not its size. The other quantities are unchecked. Measured with Sc alone, in other stacks: −0.05 V for a whole film of its oxide, with fixed charge taken out (Adachi et al., ECS Transactions 11(4), 157, 2007). No measured shift was compared for V.", "limits": "There is no silicon channel, gate metal or fixed charge, and the layer was put at the interface by hand. The potentials have no explicit long-range electrostatics. PET-MAD's energies favour large dipoles more than r²SCAN's do, so it probably exaggerates differences between layers. The slab's free faces can set its gap. The melt's height is fixed by an assumed volume for each oxide, which the added thickness mostly repeats.", "note": "This is one small glass. Its step scatters from glass to glass by 0.6 to 1.2 V, depending on the layer, so only the mean of many is a prediction. A state's shares are as the DFT code divides it among the atoms, and another division would give other shares.", "zero_of_the_shifts": "The blank only adds HfO₂ to HfO₂, which should shift nothing, yet its vacuum step lies 0.26 ± 0.05 V from that of the stack with no layer, for an unknown cause. So the zero of these shifts is unsure by about that much, and those from the blank were mostly more negative than the measured ones. This layer's mean shift is negative from the blank and positive from the stack with no layer, so the calculation doesn't show which way it moves a threshold.", "threshold_shift_of_all_cells_V": {"mean": -0.195, "standard_error": 0.083, "cells": 126, "mean_from_the_stack_with_no_layer": 0.074}, "r2SCAN": {"vacuum_step_hafnia_less_silica_eV": -1.415, "slab_gap_eV": 2.12, "highest_filled_state_shares": {"O": 0.95, "Si": 0.02, "Hf": 0.0, "V": 0.0, "Sc": 0.03}, "lowest_empty_state_shares": {"O": 0.28, "Si": 0.0, "Hf": 0.04, "V": 0.68, "Sc": 0.0}, "threshold_shift_V": 0.125, "largest_force_left_eV_per_angstrom": 0.503, "dopants": {"Sc": {"effective_coordination_number": 4.68, "oxygen_bond_angstrom": 2.051, "share_of_its_oxygens_on_Si": 0.44, "share_of_its_oxygens_on_Hf": 0.48}, "V": {"effective_coordination_number": 3.95, "oxygen_bond_angstrom": 1.733, "share_of_its_oxygens_on_Si": 0.12, "share_of_its_oxygens_on_Hf": 0.62}}, "Si_O_Si_bridges": 40, "oxygens_on_one_Si": 16, "O_O_bonds": 0}, "structure_from_the_learned_potentials": {"cell_angstrom": [10.5, 10.5, 29.0], "elements": "O O O Si O Si Si Si Si O O O Si O O Si O O Si O Si O O Si O Si O Si O Si O O O O O Si O O Si O Si O O O O O O Si O O O O O O O Si O Si Si Si Si O Si O O O O O Si O O O O Hf O Hf Hf O O O O O O O O O Hf Hf O O O Hf O Hf O O O O Hf O Hf O O O Hf O Hf Hf O O O O Hf Hf Hf O Hf Hf O Hf O O O Hf Hf Hf O O O Hf O Hf O O O O O O O O Hf O O O O O O O V V O O O Sc Sc O O Sc O O Sc O Sc Sc O O", "tags": "1010011110010111110000110000100011111101010100100001000111101011010101002212212212222111212111222221221121112122122111121111221212211121211112221111111111111111111111", "positions_angstrom": [[3.075, 5.68, 10.0], [8.64, 5.703, 7.603], [1.808, 9.727, 9.222], [5.654, 4.928, 6.793], [6.681, 10.021, 8.903], [5.41, 0.476, 8.91], [0.573, 2.666, 10.738], [2.511, 8.718, 12.24], [1.83, 4.966, 9.325], [6.353, 4.644, 8.24], [8.553, 8.902, 7.485], [4.281, 3.512, 11.307], [1.719, 0.686, 8.584], [5.501, 2.366, 15.307], [7.261, 6.707, 18.024], [0.932, 0.795, 12.968], [4.278, 9.784, 8.708], [10.124, 0.274, 12.249], [2.967, 1.622, 6.015], [2.766, 3.223, 5.704], [8.082, 9.222, 8.982], [2.188, 3.916, 8.073], [7.803, 7.668, 9.5], [8.756, 9.974, 12.042], [8.873, 7.211, 5.456], [7.969, 4.474, 8.45], [9.904, 9.843, 5.444], [2.728, 4.519, 6.658], [7.456, 4.01, 16.3], [0.227, 0.651, 5.985], [0.451, 7.987, 6.826], [4.494, 1.259, 5.522], [5.262, 1.259, 10.307], [8.755, 9.774, 10.407], [8.19, 4.961, 9.958], [3.09, 8.748, 9.167], [1.37, 1.7, 9.755], [4.452, 5.415, 13.641], [8.563, 2.838, 6.062], [4.856, 1.482, 12.871], [8.208, 5.837, 6.032], [0.602, 1.34, 14.489], [2.876, 1.287, 7.609], [6.779, 3.006, 11.859], [8.455, 3.114, 7.676], [5.592, 3.574, 5.928], [2.114, 10.298, 12.558], [9.53, 8.482, 6.272], [0.432, 0.506, 7.601], [6.58, 5.996, 5.985], [1.726, 0.815, 5.323], [8.83, 8.756, 13.215], [4.114, 5.325, 6.919], [0.811, 6.047, 8.612], [7.326, 1.817, 5.647], [7.575, 6.495, 10.56], [8.5, 6.397, 11.863], [5.347, 2.34, 11.546], [4.16, 9.252, 14.791], [1.43, 6.865, 7.36], [4.336, 1.742, 14.349], [1.761, 5.754, 6.209], [6.821, 2.527, 16.209], [1.007, 4.191, 10.478], [8.563, 4.352, 5.376], [1.218, 7.78, 12.376], [5.712, 1.647, 7.76], [5.815, 9.308, 14.807], [5.797, 2.002, 6.19], [6.044, 6.252, 10.884], [2.737, 7.598, 7.99], [9.898, 2.016, 5.681], [8.25, 2.973, 21.864], [9.724, 9.972, 23.248], [7.57, 0.262, 12.852], [9.725, 2.972, 23.248], [1.886, 8.222, 22.145], [10.442, 6.959, 14.989], [0.519, 4.72, 23.616], [2.999, 6.472, 21.861], [6.517, 2.267, 17.827], [5.72, 6.474, 21.667], [8.578, 1.223, 23.677], [3.327, 4.722, 23.675], [8.248, 6.475, 21.865], [9.856, 5.908, 17.583], [5.417, 2.972, 19.557], [3.195, 8.315, 17.981], [0.519, 8.223, 23.619], [6.87, 8.22, 20.04], [5.719, 9.972, 21.667], [5.561, 9.948, 19.599], [8.331, 8.581, 16.326], [8.268, 4.75, 18.059], [0.473, 2.971, 21.66], [5.768, 1.222, 23.624], [3.002, 2.972, 21.86], [8.579, 8.224, 23.677], [4.473, 2.971, 23.251], [1.74, 6.648, 17.877], [7.137, 1.223, 22.152], [3.326, 1.223, 23.674], [4.479, 4.79, 19.879], [1.652, 1.187, 20.033], [7.138, 4.723, 22.151], [6.897, 1.206, 20.05], [5.634, 6.542, 19.53], [0.365, 9.993, 19.434], [0.47, 9.971, 21.661], [6.93, 4.619, 19.644], [0.471, 6.473, 21.662], [8.58, 4.725, 23.676], [7.632, 9.887, 14.65], [7.135, 8.224, 22.154], [1.888, 4.721, 22.145], [1.638, 4.726, 19.819], [0.379, 6.407, 19.443], [3.006, 1.179, 18.469], [9.608, 4.711, 19.731], [4.47, 9.972, 23.251], [1.422, 8.192, 19.994], [9.775, 4.557, 13.16], [3.926, 2.99, 18.124], [0.805, 5.763, 16.148], [1.887, 1.223, 22.144], [9.724, 6.473, 23.248], [4.384, 6.528, 17.978], [5.768, 4.722, 23.621], [2.957, 5.095, 16.201], [4.471, 6.471, 23.251], [5.723, 2.971, 21.666], [8.208, 1.116, 18.459], [3.261, 8.403, 10.781], [4.368, 1.222, 19.96], [3.326, 8.222, 23.673], [4.36, 8.28, 19.712], [0.519, 1.223, 23.616], [4.331, 10.156, 17.971], [9.524, 8.279, 18.937], [1.834, 9.939, 18.07], [0.202, 2.944, 19.568], [2.998, 9.973, 21.861], [8.247, 9.973, 21.864], [5.767, 8.222, 23.626], [9.599, 1.198, 19.947], [3.735, 0.357, 14.948], [9.224, 2.87, 17.977], [7.848, 1.238, 15.849], [8.051, 8.292, 17.955], [3.282, 4.7, 14.55], [1.797, 5.226, 13.923], [3.16, 2.915, 14.391], [3.518, 8.434, 16.018], [8.442, 3.984, 11.789], [3.197, 4.913, 18.343], [9.495, 2.615, 10.832], [7.14, 9.834, 18.167], [4.382, 5.427, 11.402], [3.674, 8.551, 13.397], [1.324, 2.399, 17.874], [10.075, 6.9, 13.069], [1.218, 2.271, 12.242], [0.666, 3.507, 13.86], [0.016, 1.886, 16.473], [0.253, 3.835, 15.794], [9.855, 0.244, 17.635]]}, "structure_after_r2SCAN": {"cell_angstrom": [10.5, 10.5, 29.0], "elements": "O O O Si O Si Si Si Si O O O Si O O Si O O Si O Si O O Si O Si O Si O Si O O O O O Si O O Si O Si O O O O O O Si O O O O O O O Si O Si Si Si Si O Si O O O O O Si O O O O Hf O Hf Hf O O O O O O O O O Hf Hf O O O Hf O Hf O O O O Hf O Hf O O O Hf O Hf Hf O O O O Hf Hf Hf O Hf Hf O Hf O O O Hf Hf Hf O O O Hf O Hf O O O O O O O O Hf O O O O O O O V V O O O Sc Sc O O Sc O O Sc O Sc Sc O O", "tags": "1010011110010111110000110000100011111101010100100001000111101011010101002212212212222111212111222221221121112122122111121111221212211121211112221111111111111111111111", "positions_angstrom": [[3.143, 5.57, 9.988], [8.64, 5.703, 7.603], [1.943, 9.78, 9.294], [5.654, 4.928, 6.793], [6.681, 10.021, 8.903], [5.389, 0.432, 8.804], [0.784, 2.646, 10.873], [2.913, 8.486, 12.081], [1.843, 4.958, 9.318], [6.353, 4.644, 8.24], [8.553, 8.902, 7.485], [4.283, 3.323, 11.487], [1.719, 0.686, 8.584], [6.151, 1.719, 15.024], [7.734, 6.096, 17.671], [1.375, 0.55, 12.729], [4.327, 9.738, 8.43], [10.664, 0.037, 11.821], [2.967, 1.622, 6.015], [2.766, 3.223, 5.704], [8.082, 9.222, 8.982], [2.188, 3.916, 8.073], [7.764, 7.673, 9.523], [9.215, 9.876, 11.91], [8.873, 7.211, 5.456], [7.969, 4.474, 8.45], [9.904, 9.843, 5.444], [2.728, 4.519, 6.658], [8.004, 3.502, 15.973], [0.227, 0.651, 5.985], [0.451, 7.987, 6.826], [4.494, 1.259, 5.522], [5.094, 1.212, 10.165], [8.891, 9.762, 10.305], [8.304, 4.892, 9.948], [3.189, 8.757, 9.057], [1.206, 1.744, 9.65], [4.628, 5.068, 13.514], [8.563, 2.838, 6.062], [5.28, 1.103, 12.656], [8.208, 5.837, 6.032], [0.83, 0.929, 14.211], [2.876, 1.287, 7.609], [6.878, 2.911, 11.536], [8.455, 3.114, 7.676], [5.592, 3.574, 5.928], [2.588, 10.058, 12.47], [9.53, 8.482, 6.272], [0.432, 0.506, 7.601], [6.58, 5.996, 5.985], [1.726, 0.815, 5.323], [9.375, 8.602, 13.022], [4.114, 5.325, 6.919], [0.811, 6.047, 8.612], [7.326, 1.817, 5.647], [7.694, 6.457, 10.551], [8.715, 6.368, 11.773], [5.433, 2.19, 11.432], [4.728, 8.738, 14.523], [1.43, 6.865, 7.36], [4.865, 1.214, 14.178], [1.761, 5.754, 6.209], [7.404, 2.02, 15.955], [1.016, 4.19, 10.491], [8.563, 4.352, 5.376], [1.631, 7.541, 12.21], [5.712, 1.647, 7.76], [6.379, 8.821, 14.499], [5.797, 2.002, 6.19], [6.221, 6.05, 10.99], [2.737, 7.598, 7.99], [9.898, 2.016, 5.681], [8.816, 2.364, 21.483], [10.289, 9.363, 22.868], [8.151, 0.137, 12.867], [10.291, 2.363, 22.868], [2.452, 7.613, 21.764], [11.063, 6.723, 14.786], [1.085, 4.111, 23.235], [3.565, 5.863, 21.48], [7.08, 1.758, 17.548], [6.286, 5.865, 21.286], [9.144, 0.615, 23.296], [3.893, 4.113, 23.294], [8.814, 5.866, 21.484], [10.294, 5.446, 17.286], [5.932, 2.388, 19.205], [3.716, 7.706, 17.63], [1.084, 7.614, 23.238], [7.438, 7.618, 19.622], [6.285, 9.364, 21.287], [6.093, 9.359, 19.223], [8.834, 8.022, 16.068], [8.805, 4.188, 17.762], [1.038, 2.363, 21.28], [6.333, 0.613, 23.243], [3.567, 2.364, 21.479], [9.144, 7.616, 23.296], [5.039, 2.362, 22.87], [2.218, 6.08, 17.52], [7.702, 0.615, 21.772], [3.892, 0.614, 23.293], [4.985, 4.184, 19.501], [2.214, 0.596, 19.645], [7.704, 4.114, 21.77], [7.43, 0.594, 19.698], [6.126, 5.925, 19.148], [0.919, 9.417, 19.053], [1.036, 9.362, 21.281], [7.466, 4.035, 19.335], [1.036, 5.864, 21.281], [9.145, 4.116, 23.295], [8.179, 9.489, 14.519], [7.7, 7.615, 21.773], [2.454, 4.112, 21.764], [2.175, 4.132, 19.451], [0.911, 5.842, 19.098], [3.553, 0.586, 18.07], [10.155, 4.14, 19.398], [5.036, 9.363, 22.871], [1.989, 7.601, 19.618], [9.694, 4.67, 13.354], [4.476, 2.393, 17.726], [1.189, 5.289, 15.814], [2.453, 0.614, 21.764], [10.29, 5.864, 22.867], [4.863, 5.891, 17.601], [6.334, 4.113, 23.24], [3.209, 4.512, 15.843], [5.037, 5.862, 22.87], [6.288, 2.363, 21.286], [8.758, 0.529, 18.143], [3.573, 8.317, 10.578], [4.9, 0.63, 19.575], [3.892, 7.613, 23.292], [4.908, 7.664, 19.34], [1.084, 0.614, 23.235], [4.876, 9.549, 17.613], [10.04, 7.72, 18.642], [2.383, 9.349, 17.69], [0.753, 2.365, 19.216], [3.564, 9.364, 21.48], [8.813, 9.364, 21.484], [6.332, 7.613, 23.245], [10.157, 0.599, 19.618], [4.294, -0.18, 14.769], [9.745, 2.299, 17.708], [8.497, 0.762, 15.712], [8.55, 7.679, 17.695], [3.492, 4.104, 14.199], [1.944, 4.529, 13.592], [3.72, 2.354, 14.361], [4.118, 7.83, 15.692], [8.432, 4.097, 11.89], [3.676, 4.282, 17.952], [9.841, 2.668, 11.572], [7.662, 9.272, 17.813], [4.486, 5.256, 11.359], [4.162, 8.172, 13.099], [1.865, 1.864, 17.516], [10.441, 6.726, 12.944], [1.695, 2.093, 12.153], [0.373, 3.171, 13.581], [0.486, 1.374, 16.176], [0.481, 3.354, 15.542], [10.409, -0.334, 17.313]]}, "run_times": ["melt and quench of 2 cells with the learned potential PET-MAD, 64 runs (166 atoms): 2,687 to 6,491 s each on 4 vCPUs (AMD EPYC, Intel Xeon).", "r²SCAN relaxation, 128 runs (166 atoms): 112 to 1,077 s each on 16 vCPUs (AMD EPYC, Intel Xeon).", "HSE06 single point, 4 runs (166 atoms): 555 to 1,062 s each on 16 vCPUs (AMD EPYC, Intel Xeon)."]}